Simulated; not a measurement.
{"formula": "CaScRh4", "space_group": "F-43m", "property": "relaxed structure and formation energy", "method": {"name": "r²SCAN", "program": "dft", "known_error": "On alloys and other crystals with few anions or none in our tests, it missed measured formation enthalpies by 0.05 eV per atom and volumes by 1.5% on average. Its competing phases and elements may have used any of our builds. Put on one zero, their energies agreed within 0.13 meV per atom in nine of ten, but about one magnetic run in fifty ended in another state."}, "notes": ["A learned potential took the relaxation's first steps, and DFT finished it. No distortion of lower symmetry was looked for, except any that an order of spins or orbitals brings, so the crystal may be unstable against one.", "The hull is built from a list of measured and predicted phases of these elements, in the same method. Most of those were relaxed by a learned potential and then loosely by DFT, which in a few left the potential's cell as it was.", "In our tests the cohesive energies of 22 transition metals missed by 0.4 eV per atom on average, and a compound carries its elements' errors in proportion.", "The states at the Fermi level are averaged over about 0.1 eV.", "The formation energy is relative to fcc Ca, hcp Sc (ferromagnetic in r²SCAN, unlike the real metal; the moments lower that metal by about 40 meV per Sc atom) and fcc Rh.", "Our list of phases has no other structure of this formula, so none was compared."], "values": {"formation_energy_eV_per_atom": -0.578, "energy_above_hull_meV_per_atom": 40, "cohesive_energy_eV_per_atom": 5.22, "band_gap_eV": 0.0, "states_at_fermi_level_per_eV_per_atom": 0.64, "unenhanced_sommerfeld_coefficient_mJ_per_K2_per_mol_of_atoms": 1.52, "density_g_per_cm3": 8.17, "volume_Å3_per_atom": 16.83, "magnetic_order": "none", "dimensions_of_bonding": 3, "is_polar": false, "nearest_neighbours_Å": {"Rh–Rh": 2.61, "Sc–Rh": 3.06, "Ca–Rh": 3.07}, "neighbours": {"Ca": "12 Rh at 3.07 Å and 4 Sc at 3.20 Å", "Sc": "12 Rh at 3.06 Å and 4 Ca at 3.20 Å", "Rh": "6 Rh (3 at 2.61 and 3 at 2.62 Å), 3 Sc at 3.06 Å and 3 Ca at 3.07 Å [icosahedron]"}, "lowest_mixture_of_other_formulas": [{"formula": "CaRh2", "space_group": "P6_3/mmc", "share_of_atoms": 0.5, "formation_energy_eV_per_atom": -0.448, "structure_is_by_analogy": true}, {"formula": "ScRh3", "space_group": "Pm-3m", "share_of_atoms": 0.333, "formation_energy_eV_per_atom": -0.646, "structure_is_from": "the Materials Project"}, {"formula": "ScRh", "space_group": "Pm-3m", "share_of_atoms": 0.167, "formation_energy_eV_per_atom": -1.075, "structure_is_from": "the Materials Project"}], "energy_above_that_mixture_meV_per_atom": 40}, "structure": {"cell": {"a": 7.392}, "sites": [["Ca", "4a", 0, 0, 0], ["Sc", "4c", 0.25, 0.25, 0.25], ["Rh", "16e", 0.6248, 0.6248, 0.6248]], "relaxed_in": "r²SCAN", "before_relaxation": {"source": "a calculated one from the Alexandria database", "space_group": "F-43m", "cell": {"a": 7.458}, "sites": [["Ca", "4a", 0, 0, 0], ["Sc", "4c", 0.25, 0.25, 0.25], ["Rh", "16e", 0.6247, 0.6247, 0.6247]]}}, "notes_on_the_results": {"notes": ["No lower state came from starting with parallel or opposed spins."]}, "run_times": {"relaxation_and_ground_state": ["The learned potential PET-MAD, first guess at the structure, which DFT may not use (6 atoms): 18 s on 4 vCPUs (Intel Xeon).", "r²SCAN single point, 17 runs: from 4 s (6 atoms, 7×7×7 k-mesh, light settings) to 43 s (12 atoms, 216 k-points, spin-polarised, light settings) on 4 vCPUs (AMD EPYC), summing to 3.8 min.", "r²SCAN single point, 2 runs (12 atoms, 216 k-points, spin-polarised, light settings): 10 to 15 s each on 16 vCPUs (AMD EPYC).", "r²SCAN relaxation (6 atoms, 7×7×7 k-mesh, 4 steps): 9 s on 4 vCPUs (AMD EPYC).", "r²SCAN single point with band energies (6 atoms, 432 k-points, bands at 83 k-points): 13 s on 4 vCPUs (AMD EPYC).", "Together these used 25 vCPU-minutes."]}}